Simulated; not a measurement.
{"formula": "C10H22N4O10", "space_group": "C2", "property": "orbital make-up of the electronic states", "method": {"name": "r²SCAN+rVV10, with Löwdin's projections of the states", "program": "our DFT code", "known_error": "In our tests on 61 crystals, our DFT code and VASP agreed within 0.05 eV on a centre and 1 point on a share nine times in ten, but another choice of orbitals often changes a share by 10 to 60% of itself, and typically moves a centre by 0.1 eV, or by 0.3 for an early metal's d and 0.7 for a metal's p."}, "notes": ["Our DFT code projects the states on free atoms' orbitals, made orthogonal by Löwdin's method, and our own script averages over energy, so counts and shares are approximate.", "A shell's centre is the mean energy of the middle 80% of its filled states, over all its element's atoms, and its marks are the means around their 10% and 90% points. Its count includes its share of the bonds, so a formally empty shell has one too.", "What a shell has below the lowest energy that is counted, as in the 2s bands of N, O and F, is left out, so its count can be short.", "Energies are from the valence-band top, and states are counted down to −12 eV. A shell may have gaps between its marks, so its centre is a mean and needn't be a level. Weight in a distant band can pull a mark far out, and the centre too.", "The shares of the highest filled and the lowest empty state are means over any states that are degenerate with them. Those within 0.3 eV can differ, since a flatter band nearby can outweigh that state.", "The rest of the states lies in shells that aren't named, such as most elements' outer s, or in no orbital, as between the atoms.", "The remaining notes are on the crystal's structure and ground state.", "In a crystal of molecules, the gap in r²SCAN+rVV10 was typically 35 to 45% narrower than by G₀W₀ in our tests."], "values": {"filled_shells": {"C 2p": {"electrons_per_atom": 2.4, "centre_eV": -4.88, "lower_mark_eV": -9.7, "upper_mark_eV": -0.7}, "H 1s": {"electrons_per_atom": 0.5, "centre_eV": -7.03, "lower_mark_eV": -8.2, "upper_mark_eV": -4.6}, "O 2p": {"electrons_per_atom": 4.8, "centre_eV": -2.96, "lower_mark_eV": -7.2, "upper_mark_eV": -0.5}, "N 2p": {"electrons_per_atom": 4.3, "centre_eV": -6.86, "lower_mark_eV": -7.7, "upper_mark_eV": -4.1}}, "shares_within_0.3_eV_of_the_valence_band_top_percent": {"O 2p": 61, "C 2p": 35, "N 2p": 2, "the rest": 1}, "shares_within_0.3_eV_of_the_conduction_band_bottom_percent": {"C 2p": 74, "O 2p": 21, "H 1s": 1, "the rest": 4}, "shares_of_the_highest_filled_state_percent": {"O 2p": 55, "C 2p": 42, "N 2p": 2, "the rest": 1}, "shares_of_the_lowest_empty_state_percent": {"C 2p": 74, "O 2p": 22, "H 1s": 1, "the rest": 3}}, "structure": {"cell": {"a": 11.49, "b": 6.607, "c": 10.464, "beta": 101.44}, "sites": [["C", "4c", 0.008, 0.0008, 0.136], ["C", "4c", 0.0268, 0.0039, 0.2834], ["C", "4c", 0.1035, 1, 0.9481], ["C", "4c", 0.1095, 1.0006, 0.0824], ["C", "4c", 0.2171, 0.9916, 0.8978], ["H", "4c", 0.0174, 0.3788, 0.2351], ["H", "4c", 0.0287, 0.6345, 0.2376], ["H", "4c", 0.0689, 0.5177, 0.8828], ["H", "4c", 0.0785, 0.5018, 0.1213], ["H", "4c", 0.0746, 0.7046, 0.5969], ["H", "4c", 0.1202, 0.1909, 0.4942], ["H", "4c", 0.1795, 0.3777, 0.5957], ["H", "4c", 0.197, 0.1357, 0.6467], ["H", "4c", 0.1922, 0.7418, 0.6854], ["H", "4c", 0.1968, 0.9992, 0.1452], ["H", "4c", 0.2323, 0.7226, 0.4701], ["O", "4c", 0.0252, 0.1741, 0.3374], ["O", "4c", 0.0528, 0.8399, 0.3436], ["O", "4c", 0.1546, 0.6489, 0.6161], ["O", "4c", 0.1868, 0.5126, 0.0225], ["O", "4c", 0.2097, 0.9624, 0.7767], ["N", "4c", 0.0132, 0.5081, 0.1774], ["N", "4c", 0.1916, 0.231, 0.5673]], "relaxed_in": "r²SCAN+rVV10", "starting_structure": "a measured one from the Crystallography Open Database"}, "ground_state": {"method": "r²SCAN+rVV10", "program": "our DFT code", "energy_above_hull_meV_per_atom": 71, "magnetic_order": "none"}, "run_times": {"this_property": ["Our DFT code, r²SCAN+rVV10 single point with density of states (46 atoms, 75 k-points, 600-point k-mesh for the density of states): 1.7 min on 16 vCPUs (AMD EPYC)."]}}